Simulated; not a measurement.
{"formula": "LaAc4N5", "space_group": "I4", "property": "effective masses", "method": {"name": "r²SCAN without spin–orbit coupling or phonons, as the bare bands' conductivity masses, averaged over each edge's carriers at 300 K", "program": "The DFT code and BoltzTraP2 26.3.1"}, "notes": ["A carrier's mass is the harmonic mean over directions.", "The distance to the next band is the least at one k-point, among the states within 0.1 eV of the edge.", "Spin–orbit coupling on its heavy atoms can change the masses markedly.", "Coordinates of k are in the reciprocal axes of the conventional cell."], "caution": "Some of these results are doubtful; see the notes after them.", "values": {"electron_mass_mₑ": 0.34, "electron_masses_by_direction_mₑ": {"in the ab plane": 0.24, "along c": 1.4}, "electron_density_of_states_mass_mₑ": 0.42, "effective_density_of_conduction_states_at_300_K_per_cm3": 6.8e+18, "conduction_bottom_at": "zone-boundary point k = (1, 0, 0)", "distance_to_the_next_conduction_band_eV": 1.2, "hole_mass_mₑ": 0.71, "hole_masses_by_direction_mₑ": {"in the ab plane": 0.59, "along c": 1.2}, "hole_density_of_states_mass_mₑ": 1.5, "effective_density_of_valence_states_at_300_K_per_cm3": 4.6e+19, "valence_top_at": "zone-boundary point k = (0.5, 0.5, 0)", "distance_to_the_next_valence_band_eV": 0.43}, "structure": {"cell": {"a": 8.453, "c": 5.848}, "sites": [["La", "2a", 0, 0, 0], ["Ac", "8c", 0.102, 0.2992, 0.5031], ["N", "2a", 0, 0, 0.591], ["N", "8c", 0.0966, 0.2957, 0.064]], "relaxed_in": "r²SCAN", "starting_structure": "a calculated one from the Alexandria database"}, "ground_state": {"method": "r²SCAN", "program": "dft", "energy_above_hull_meV_per_atom": 0, "magnetic_order": "none"}, "notes_on_the_results": {"notes": ["The gap of these bands, 0.21 eV, is well under HSE06's with spin–orbit coupling, 0.71, so a light band's mass is probably too light.", "The remaining notes are on the crystal's structure and ground state.", "In r²SCAN, a gap as narrow as this crystal's is often half the real one, or less."], "on_the_method": {"known_error": "These bands' gap is far from HSE06's, which our tests don't cover, and a light band's mass can then be off by a factor of two or more."}}, "run_times": {"this_property": ["r²SCAN single point with band energies (10 atoms, 108 k-points, bands at 42 k-points): 46 s on 4 vCPUs (Intel Xeon).", "r²SCAN single point with band energies, 5 runs (10 atoms, 108 k-points): from 25 s (bands at 261 k-points) to 65 s (bands at 320 k-points) on 16 vCPUs (Intel Xeon), summing to 3.8 min.", "BoltzTraP2, band interpolation and Boltzmann transport (10 atoms, 4 bands, 746 irreducible k-points): 19 s on 4 vCPUs (Intel Xeon).", "Together these used 65 vCPU-minutes."]}}